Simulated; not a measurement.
{"formula": "ScIr5Al4", "space_group": "P4/mmm", "property": "optical response and colour of a metal", "method": {"name": "r²SCAN", "program": "dft", "known_error": "In our tests on 21 metals, its reflectance near 633 nm missed the measured one by 4 percentage points in the median, but by 19 to 28 in copper, TiN and AuAl₂, and in an earlier test by 38 in VN."}, "notes": ["The spectrum is that of independent particles, without local fields or spin–orbit coupling. The free electrons' damping isn't calculated, but taken as 0.1 eV. The transitions between bands are smeared by 0.1 eV, and their lifetimes, which would smooth peaks and dips, are left out.", "A reflectance is a flat surface's at normal incidence, and the colour is that of its mirror reflection in daylight. They and ε are means over polarisations. The film is free-standing and has that mean ε, and the sunlight is AM1.5G. The sphere is far smaller than the wavelength, and a value for a range is a mean over photon energy.", "The lowest plasmon is taken as the first energy at which ε₁ rises through zero with an ε₂ under 2, or under 5 if that zero is sharp. The strongest peak of energy loss can lie far higher. Over 8 eV ε₁ often grazes zero, so the plasmon can be many eV wide, and another zero could have counted. Its energy hasn't been tested against measurement."], "values": {"unscreened_plasma_energy_of_free_electrons_eV": 5.09, "least_unscreened_plasma_energy_over_polarisations_eV": 4.47, "polarisation_of_plasmon_and_onset": "across c", "lowest_plasmon_eV": 21.91, "interband_onset_eV": null, "reflectance_percent": {"450 nm": 39, "550 nm": 42, "633 nm": 47, "650 nm": 48}, "permittivity_at_633_nm": {"ε1": 2.3, "ε2": 11}, "interband_ε2": {"0.5 eV": 60, "0.75 eV": 36, "1 eV": 20, "1.25 eV": 15, "1.5 eV": 16, "2 eV": 11, "3 eV": 12, "5 eV": 10}, "colour_CIELAB": {"L*": 72, "a*": 1, "b*": 3, "C*": 3}, "sunlight_absorbed_by_an_opaque_piece_percent": 45, "daylight_through_a_10_nm_film_percent": 35, "width_of_hyperbolic_range_eV": 0.0, "absorption_of_a_small_sphere_in_water_um2_per_um3": {"400 to 700 nm": 17, "700 to 1350 nm": 7.7}, "mean_interband_ε2_from_800_to_2500_nm": 27}, "structure": {"cell": {"a": 2.981, "c": 15.838}, "sites": [["Sc", "1a", 0, 0, 0], ["Ir", "1d", 0.5, 0.5, 0.5], ["Ir", "2h", 0.5, 0.5, 0.1196], ["Ir", "2h", 0.5, 0.5, 0.3111], ["Al", "2g", 0, 0, 0.2099], ["Al", "2g", 0, 0, 0.4039]], "relaxed_in": "r²SCAN", "starting_structure": "a calculated one from the Alexandria database"}, "ground_state": {"method": "r²SCAN", "program": "dft", "energy_above_hull_meV_per_atom": 12, "magnetic_order": "none"}, "notes_on_the_results": {"notes": ["The DFT code found the electrons' ground state again for the spectrum, with its own PAW datasets, at the structure that an earlier build had relaxed. The spectrum's ε₁ includes, at each photon energy, the part from the empty bands above those that are summed, and from the atoms' cores where their datasets allow that.", "The free electrons' plasma energy is 5.09 eV (5.4 across c and 4.5 along c). The plasmon is given for light polarised across c, where the crystal conducts best. That polarisation's ε₁ first rises through zero at 1.39 eV, but with an ε₂ of 11 that is too damped to count as a plasmon. The lowest zero that is sharp, or has little loss, is the plasmon at 21.91 eV.", "Up to 8 eV, the mean ε₂ of the transitions between bands has a local peak of 8.2 at 7.5 eV. For light polarised across c, the ε₂ of the transitions between bands is already over 1 at 0.3 eV, the lowest energy that is looked at, so no onset is given. A clear window, in which it stays under 1 just above the plasmon, is looked for only where the plasmon lies under 5 eV.", "At 633 nm, by axis, ε is 6.8 + 13i across c and −6.7 + 8.8i along c. Depending on the polarisation, it reflects 41% across c and 61% along c, a contrast of 20 points.", "Between 0.5 and 5 eV, a small sphere of it in water absorbs with its most prominent peak at 3.28 eV, where its cross-section for each volume is 26 μm² per μm³ and ε is 0.90 + 6.9i for the polarisation that absorbs most. By 5 eV that cross-section has risen further, to 41. The sphere's plasmon needs ε₁ near −3.5 and a small ε₂.", "From 1.40 eV to 2.68 eV, ε₁ is negative for one polarisation and positive for another, and that is the widest of several such stretches. But to count as hyperbolic it has to be larger in size than ε₂ in both, and no such range is 0.05 eV wide. Within that stretch it comes nearest at 2.04 eV, where ε is 7.3 + 13i across c and −4.9 + 8.4i along c."]}, "run_times": {"this_property": ["r²SCAN single point with independent-particle optics (10 atoms, 400 k-points, 75 empty bands, k·p interpolation between the k-points): 23 s on 16 vCPUs (Intel Xeon)."]}}